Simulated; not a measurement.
{"formula": "ScHfFeIr", "space_group": "F-43m", "property": "magnetic ordering temperature, exchange couplings and magnons", "method": {"name": "r²SCAN linear response, with a classical Monte Carlo", "program": "The DFT code and UppASD 6.0.2"}, "notes": ["The spins are turned slightly, with all the electrons free to relax, and the energy is mapped on E = −Σ J e·e over pairs of unit vectors, so a positive J favours parallel spins.", "The model leaves out anisotropy, which can hold a collinear order against a small gain.", "The Curie–Weiss temperature is much rougher than an ordering temperature, and can have the wrong sign where couplings compete.", "A coupling's neighbours are the number of such pairs that an atom of its first site has, on average.", "The values leave out spin–orbit coupling.", "The remaining notes are on the crystal's structure and ground state.", "r²SCAN puts the magnetic metals Cr, Fe and Co too low in energy beside many of their compounds, so one that has been made can seem unstable, most of all where that element is among its competing phases.", "r²SCAN can give a metal moments that are too large, or that the real one lacks, and can choose the wrong order."], "caution": "Some of these results are doubtful; see the notes after them.", "values": {"neel_temperature_K": null, "mean_field_temperature_K": null, "curie_weiss_temperature_K": 1.8, "model_keeps_the_order": false, "magnon_bandwidth_meV": null, "mean_spins_by_hirshfeld_partitioning_μB": {"Fe": 1.21}, "chief_couplings": [{"pair": "Fe–Fe", "distance_Å": 4.51, "neighbours": 12, "spins": "67% opposed", "J_meV": -3.8}, {"pair": "Fe–Fe", "distance_Å": 6.38, "neighbours": 4, "spins": "parallel", "J_meV": 10.4}, {"pair": "Fe–Fe", "distance_Å": 6.38, "neighbours": 2, "spins": "parallel", "J_meV": 7.2}, {"pair": "Fe–Fe", "distance_Å": 7.82, "neighbours": 24, "spins": "67% opposed", "J_meV": -0.5}, {"pair": "Fe–Fe", "distance_Å": 9.03, "neighbours": 4, "spins": "parallel", "J_meV": -0.48}, {"pair": "Fe–Fe", "distance_Å": 9.03, "neighbours": 8, "spins": "parallel", "J_meV": 0.18}, {"pair": "Fe–Fe", "distance_Å": 10.09, "neighbours": 16, "spins": "opposed", "J_meV": 0.18}, {"pair": "Fe–Fe", "distance_Å": 10.09, "neighbours": 8, "spins": "parallel", "J_meV": 0.06}, {"pair": "Fe–Fe", "distance_Å": 12.77, "neighbours": 2, "spins": "parallel", "J_meV": -2.0}, {"pair": "Fe–Fe", "distance_Å": 12.77, "neighbours": 4, "spins": "parallel", "J_meV": 0.9}, {"pair": "Fe–Fe", "distance_Å": 19.15, "neighbours": 2, "spins": "parallel", "J_meV": -0.6}, {"pair": "Fe–Fe", "distance_Å": 19.15, "neighbours": 28, "spins": "parallel", "J_meV": 0.0}]}, "structure": {"cell": {"a": 6.383}, "sites": [["Sc", "4a", 0, 0, 0], ["Hf", "4b", 0.5, 0.5, 0.5], ["Fe", "4c", 0.25, 0.25, 0.25], ["Ir", "4d", 0.75, 0.75, 0.75]], "relaxed_in": "r²SCAN", "starting_structure": "a calculated one from the Alexandria database"}, "ground_state": {"method": "r²SCAN", "program": "dft", "energy_above_hull_meV_per_atom": 86, "magnetic_order": "antiferromagnetic"}, "notes_on_the_results": {"notes": ["In this calculation it is a metal. The spins of Fe are given the atoms' own moments, by Hirshfeld's partitioning, since the DFT code's figure for the moment that turns with each is much smaller, or of the other sign. The magnons depend on that choice, and are rough.", "All of one atom's couplings add up to: Fe +67.7 meV. In such a sum each counts as positive where it favours this order. The model fades them out between 12 and 24 Å, and each sum is of the faded ones, though the chief couplings are given whole. Pairs that the crystal's symmetry relates have different couplings in this order, which no Heisenberg model on a rigid lattice would give. One cause may be that the order strains the cell, so that the pairs' lengths differ from those listed by up to 0.07 Å. The couplings are therefore averaged, and then add up to: Fe +77.4 meV. In the model, parallel spins lie 38 meV per spin above this order, with the structure held.", "In the model this order is stable against every small turn, so no spiral, canting or other order lies lower. That is for the averaged couplings. With those that were calculated, a small turn lowers this order's energy markedly, so a canted state or another order may lie lower.", "In a classical Monte Carlo (UppASD) it orders at 233 K, against 300 K in mean field.", "Magnons, by UppASD's linear spin-wave theory without anisotropy: their band is 226 meV wide, and long waves travel at 57 km/s in the fastest direction. The long waves' speed in the slowest direction couldn't be settled. The higher magnons would be broadened by the electrons' spin flips.", "Since the couplings that were calculated leave this order far from stable, neither its ordering temperatures nor its magnons count as values.", "The response is on a k-mesh of 864 points, with a smearing of 0.1 eV.", "A metal's distant couplings converge slowly. In our test on 142 metals of up to 16 atoms, by the force theorem, a k-mesh 1.5 times as fine, with the couplings faded out by 36 Å, changed the mean-field temperature by a median 1%. It changed those stiffnesses and magnon speeds that we would give as values by a median 3%, and one in ten by over 14%, and it reversed the order's stability against small turns in 9 of the metals.", "The remaining notes are on the crystal's structure and ground state.", "In its magnetic order, a distortion strains the crystal by up to 0.5%, which is averaged out in the structure that is given."]}, "run_times": {"this_property": ["r²SCAN single point (8 atoms, 108 k-points, spin-polarised, light settings): 15 s on 4 vCPUs (AMD EPYC).", "r²SCAN single point with exchange couplings (8 atoms, 864 k-points, spin-polarised): 7.6 min on 16 vCPUs (Intel Xeon).", "UppASD, classical Heisenberg Monte Carlo temperature scan with the model's ground state and spin waves (2 spins and 934 couplings per cell, supercells of some thousands of spins): 5.8 min on 2 vCPUs (AMD EPYC).", "Together these used 2.2 vCPU-hours."]}}